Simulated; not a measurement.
{"series": "CH2CCHCHCHCHCC*, on the clean faces of conductors", "what_changes": "the face", "about": "These values are gathered from the members' own records, and the series may have further members that aren't given here. A pair of members is compared in the methods that have both. The methods disagree on it if two put it in opposite orders, each by more than any stated margin, and it's otherwise too close to tell if one is within that margin. Signs are counted likewise. A percentage is null where the mean size is within the margin. Agreement between methods doesn't show that they're right.", "quantities": [{"quantity": "the energy of 8 CH4(g) → CH2CCHCHCHCHCC* + 13 H2(g), in eV", "methods_and_checks": ["Plane-wave PAW DFT. rev-vdW-DF2 made the structures and vibrations, from starts that learned potentials proposed, and r²SCAN+rVV10, optB88-vdW and RPBE are single points on those structures. optB88-vdW is close kin to rev-vdW-DF2, so their agreement shows little, and RPBE has no dispersion, so it binds large fragments too weakly. A star marks what is adsorbed. Each fragment is alone in its cell on a clean face, where a film that grows is crowded and rough. Energies are electronic, with no zero-point energy unless they say so. Against 9 binding energies of H, O and small molecules on Ru, Rh and Ir, derived from measurements, the mean absolute error was 0.33 eV (29% of the mean size) in rev-vdW-DF2, 0.49 (43%) in r²SCAN+rVV10, 0.33 (29%) in optB88-vdW and 0.29 (25%) in RPBE. In rev-vdW-DF2, all of them were too strong. RPBE's error is mostly that of NH₃ and two alkanes, which it binds too weakly or not at all. In rev-vdW-DF2, 7 differences between them of over 0.2 eV (0.61 on average) were 25% off, and 100% had the right sign. So rev-vdW-DF2 missed our pass mark (0.2 eV and 25%, with differences under 50% off and 85% right in sign). Trends between faces are barely tested. No measured case had a halogen, a precursor or a large ligand, or was on Mo or a compound."], "members": [{"member": "PtSi(011)", "rev-vdW-DF2": 9.7, "r²SCAN+rVV10": 10.6, "optB88-vdW": 9.49, "RPBE": 11.46}, {"member": "θ-CuAl₂(101)", "rev-vdW-DF2": 10.44, "r²SCAN+rVV10": 11.55, "optB88-vdW": 10.25, "RPBE": 12.99}], "agreement": {"margin": 0.05, "all methods but RPBE": {"on_each_member's_sign": {"agree": 2, "disagree": 0}, "on_each_pair's_order": {"agree": 1, "disagree": 0}}, "all methods": {"on_each_member's_sign": {"agree": 2, "disagree": 0}, "on_each_pair's_order": {"agree": 1, "disagree": 0}}, "r²SCAN+rVV10 against rev-vdW-DF2": {"on_each_member's_sign": {"agree": 2, "disagree": 0}, "on_each_pair's_order": {"agree": 1, "disagree": 0}, "mean_difference": 1.01, "mean_absolute_difference_as_percent_of_the_mean_size": 10.0, "mean_absolute_difference_in_changes_between_members_as_percent_of_their_mean_size": 28.4}, "optB88-vdW against rev-vdW-DF2": {"on_each_member's_sign": {"agree": 2, "disagree": 0}, "on_each_pair's_order": {"agree": 1, "disagree": 0}, "mean_difference": -0.2, "mean_absolute_difference_as_percent_of_the_mean_size": 2.0, "mean_absolute_difference_in_changes_between_members_as_percent_of_their_mean_size": 2.7}, "RPBE against rev-vdW-DF2": {"on_each_member's_sign": {"agree": 2, "disagree": 0}, "on_each_pair's_order": {"agree": 1, "disagree": 0}, "mean_difference": 2.16, "mean_absolute_difference_as_percent_of_the_mean_size": 21.4, "mean_absolute_difference_in_changes_between_members_as_percent_of_their_mean_size": 106.8}}}]}